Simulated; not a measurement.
{"formula": "Sc2MnPt3Si4", "space_group": "P-4m2", "property": "altermagnetism and spin splitting", "method": {"name": "r²SCAN", "program": "dft", "known_error": "Its classing of a given order agreed with a second analysis for all 137 antiferromagnets in our tests, so it is as sure as the calculated order and structure."}, "notes": ["In the calculated order, spins are opposed in half of the Mn–Mn pairs at 3.87 Å and in all at 5.47 Å. The real crystal's pattern can be another.", "The values leave out spin–orbit coupling.", "The remaining notes are on the crystal's structure and ground state.", "r²SCAN can give a metal moments that are too large, or that the real one lacks, and can choose the wrong order."], "caution": "The crystal's structure or ground state is in some doubt; see the notes after the results.", "values": {"is_altermagnet": false, "largest_spin_moment_within_a_sphere_μB": 3.36}, "structure": {"cell": {"a": 3.867, "c": 10.719}, "sites": [["Sc", "2g", 0, 0.5, 0.234], ["Mn", "1a", 0, 0, 0], ["Pt", "1b", 0.5, 0.5, 0], ["Pt", "2g", 0, 0.5, 0.6363], ["Si", "1c", 0.5, 0.5, 0.5], ["Si", "1d", 0, 0, 0.5], ["Si", "2g", 0, 0.5, 0.856]], "relaxed_in": "r²SCAN", "starting_structure": "a calculated one from the Alexandria database"}, "ground_state": {"method": "r²SCAN", "program": "dft", "energy_above_hull_meV_per_atom": 19, "magnetic_order": "antiferromagnetic"}, "notes_on_the_results": {"notes": ["It isn't an altermagnet, since a translation takes one spin's atoms to the other's, which makes the two spins' bands the same at every k-point. None of the orders that were searched is one.", "The remaining notes are on the crystal's structure and ground state.", "In its magnetic order, a distortion shifts atoms by up to 0.01 Å, which is averaged out in the structure that is given."]}}